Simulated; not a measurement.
{"formula": "MgNiRh4Ga2", "space_group": "P4/mmm", "property": "magnetic ground state among collinear orders", "method": {"name": "r²SCAN", "program": "dft", "known_error": "On metals of V to Ni other than oxides and halides in our tests, it told rightly whether a magnet has a net moment or is an antiferromagnet in 82 of 96, made strong magnets' net moments 14% too large on average, and gave moments to 13 of 22 that have no magnetic order. Its competing phases and elements may have used any of our builds. Put on one zero, their energies agreed within 0.13 meV per atom in nine of ten, but about one magnetic run in fifty ended in another state."}, "notes": ["The moments are spins alone, and a site's is that within a sphere whose radius is about 0.4 of its atom's shortest bond.", "Moments that are too large can reverse the polarisation's sign, as they do in iron.", "In our tests r²SCAN made most magnetic metals' net moments too large, a few by over half. A weak moment can be several times too large, and even a large one may not be real."], "caution": "Some of these results are doubtful; see the notes after them.", "structure": {"cell": {"a": 4.233, "c": 5.991}, "sites": [["Mg", "1a", 0, 0, 0], ["Ni", "1d", 0.5, 0.5, 0.5], ["Rh", "4i", 0, 0.5, 0.2589], ["Ga", "1b", 0, 0, 0.5], ["Ga", "1c", 0.5, 0.5, 0]], "relaxed_in": "r²SCAN", "starting_structure": "a calculated one from the Open Quantum Materials Database"}, "values": {"magnetic_order": "ferromagnetic", "kind_of_order_is_decided_in_this_method": true, "net_moment_μB_per_formula_unit": 2.29, "magnetisation_T": 0.25, "site_moments_μB": {"Ni": 1.16, "Rh": 0.34}, "spin_polarisation_at_fermi_level_percent": -19, "list_of_orders": [{"order": "parallel spins", "energy_meV_per_magnetic_atom": 0}, {"order": "spins opposed in none of the Ni–Ni pairs at 4.23 Å and 1/6 at 5.99 Å", "energy_meV_per_magnetic_atom": 14.0}, {"order": "spins opposed in none of the Ni–Ni pairs at 4.23 Å and 1/3 at 5.99 Å", "energy_meV_per_magnetic_atom": 36}, {"order": "spins opposed in all of the Ni–Ni pairs at 4.23 Å and none at 5.99 Å", "energy_meV_per_magnetic_atom": 86}]}, "ground_state": {"method": "r²SCAN", "program": "dft", "energy_above_hull_meV_per_atom": 6}, "notes_on_the_results": {"notes": ["By their coarse meshes of k-points, the list's energies can be several meV off.", "The polarisation is averaged over about 0.1 eV, and is negative since it favours the minority spin.", "This is the lowest state found from nine collinear starts. The list's distances and energies, per Ni, are from rougher runs with fewer k-points, on the structure relaxed from parallel spins. With the full k-points, and relaxed only where that promised a gain, the best other state of short period (spins opposed in none of the pairs at 4.23 Å and 1/3 at 5.99 Å) lies 59 meV per Ni higher. An order that turns over less often, as with two layers up and two down, or unevenly, as with one spin in four, lies closer to parallel spins, at +32 meV per Ni with the full k-points, but isn't counted as the best other state. The list leaves out further states, from +95 up."]}}